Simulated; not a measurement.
{"formula": "Ba3Pt2Au", "space_group": "Cmmm", "property": "relaxed structure and formation energy", "method": {"name": "r²SCAN", "program": "our DFT code", "known_error": "On alloys and other crystals with few anions or none in our tests, it missed measured formation enthalpies by 0.05 eV per atom and volumes by 1.5% on average. Its competing phases and elements may have used any of our builds. Put on one zero, their energies agreed within 0.13 meV per atom in nine of ten, but about one magnetic run in fifty ended in another state."}, "notes": ["A learned potential took the relaxation's first steps, and DFT finished it. No distortion of lower symmetry was looked for, except any that an order of spins or orbitals brings, so the crystal may be unstable against one.", "The values with spin–orbit coupling rest on a further run, with no atom moved. All the others leave it out. In our tests on six compounds, our DFT code and VASP differed by 0.01 eV per atom on average in the coupling's effect on the formation energy.", "The hull is built from a list of measured and predicted phases of these elements, in the same method. Most of those were relaxed by a learned potential and then loosely by DFT, which in a few left the potential's cell as it was.", "In our tests the cohesive energies of 22 transition metals missed by 0.4 eV per atom on average, and a compound carries its elements' errors in proportion.", "The states at the Fermi level are averaged over about 0.1 eV.", "A label such as Ba1 counts that element's sites, in the structure's order.", "The formation energy is relative to bcc Ba, fcc Pt and fcc Au.", "Our list of phases has no other structure of this formula, so none was compared."], "structure": {"cell": {"a": 5.496, "b": 16.324, "c": 3.88}, "sites": [["Ba", "2a", 0, 0, 0], ["Ba", "4i", 0, 0.326, 0], ["Pt", "4j", 0, 0.1624, 0.5], ["Au", "2c", 0.5, 0, 0.5]], "relaxed_in": "r²SCAN", "before_relaxation": {"source": "a calculated one from the Alexandria database", "space_group": "Cmmm", "cell": {"a": 5.562, "b": 16.552, "c": 3.921}, "sites": [["Ba", "2a", 0, 0, 0], ["Ba", "4i", 0, 0.3263, 0], ["Pt", "4j", 0, 0.1625, 0.5], ["Au", "2c", 0.5, 0, 0.5]]}}, "values": {"formation_energy_eV_per_atom": -0.808, "energy_above_hull_meV_per_atom": 50, "cohesive_energy_eV_per_atom": 4.29, "band_gap_eV": 0.0, "states_at_fermi_level_per_eV_per_atom": 0.34, "unenhanced_sommerfeld_coefficient_mJ_per_K2_per_mol_of_atoms": 0.8, "density_g_per_cm3": 9.53, "volume_Å3_per_atom": 29.01, "magnetic_order": "none", "formation_energy_with_spin_orbit_eV_per_atom": -0.746, "band_gap_with_spin_orbit_eV": 0.0, "states_at_fermi_level_with_spin_orbit_per_eV_per_atom": 0.34, "dimensions_of_bonding": 3, "is_polar": false, "nearest_neighbours_Å": {"Ba–Pt": 3.28, "Ba–Au": 3.36}, "neighbours": {"Ba1": "4 Pt at 3.28 Å, 4 Au at 3.36 Å and 6 Ba (2 at 3.88 and 4 at 3.95 Å)", "Ba2": "6 Pt (2 at 3.30 and 4 at 3.37 Å), 2 Au at 3.44 Å and 6 Ba (2 at 3.70, 2 at 3.88 and 2 at 3.95 Å)", "Pt": "8 Ba (2 at 3.28, 2 at 3.30 and 4 at 3.37 Å)", "Au": "8 Ba (4 at 3.36 and 4 at 3.44 Å)"}, "shortest_distances_of_other_pairs_Å": {"Pt–Au": 3.82, "Pt–Pt": 3.88, "Au–Au": 3.88}, "lowest_mixture_of_other_formulas": [{"formula": "BaPt", "space_group": "P6_3/mmc", "share_of_atoms": 0.667, "formation_energy_eV_per_atom": -0.893, "structure_is_from": "the Materials Project"}, {"formula": "BaAu", "space_group": "Pnma", "share_of_atoms": 0.333, "formation_energy_eV_per_atom": -0.789, "structure_is_from": "the Materials Project"}], "energy_above_that_mixture_meV_per_atom": 50}, "notes_on_the_results": {"notes": ["No lower state came from starting with parallel spins."]}, "run_times": {"relaxation_and_ground_state": ["The learned potential PET-MAD, first guess at the structure, which DFT may not use (6 atoms): 12 s on 4 vCPUs (Intel Xeon).", "Our DFT code, r²SCAN single point, 5 runs (6 atoms): from 11 s (224 k-points, light settings) to 19 s (486 k-points) on 4 vCPUs (AMD EPYC), summing to 74 s.", "Our DFT code, r²SCAN relaxation (6 atoms, 240 k-points, 4 steps): 19 s on 4 vCPUs (AMD EPYC).", "Our DFT code, r²SCAN single point with band energies (6 atoms, 280 k-points, bands at 220 k-points): 6 s on 16 vCPUs (AMD EPYC).", "Our DFT code, r²SCAN single point with density of states (6 atoms, 140 k-points, 1,120-point k-mesh for the density of states): 30 s on 4 vCPUs (AMD EPYC).", "Our DFT code, r²SCAN+SOC single point with density of states (6 atoms, 140 k-points, 1,120-point k-mesh for the density of states): 27 s on 16 vCPUs (AMD EPYC).", "Together these used 18 vCPU-minutes."]}}